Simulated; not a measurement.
{"formula": "Mg2Ag7InSb2", "space_group": "Cmmm", "property": "Mössbauer parameters", "of": {"nucleus": "121Sb"}, "method": {"name": "r²SCAN", "program": "dft", "known_error": "In our tests its isomer shifts missed 16 measured ones by 0.5 mm/s on average, and its quadrupole couplings missed 83 measured ones of various elements, three of them Sb's, by 10% in the median."}, "notes": ["The parameters are for atoms at rest. Velocities are for the γ ray of 37.13 keV. The coupling is eQVzz, for the ground level's tabulated quadrupole moment Q of −543 mb (Stone, IAEA, INDC(NDS)-0833, 2021).", "The isomer shift is against InSb, from the density at the nucleus by a straight line that is fitted to the measured shifts of 16 sites. In our tests that line put InSb itself at +0.47 mm/s, and not at zero. How well it ranks similar crystals hasn't been tested.", "Spin–orbit coupling is left out, which can move the gradients at and beside In and Sb. In our tests it moved some heavy elements' by next to nothing, and Bi's in Bi₂Se₃ by over half."], "structure": {"cell": {"a": 5.917, "b": 6.071, "c": 13.316}, "sites": [["Mg", "4k", 0, 0, 0.3156], ["Ag", "2a", 0, 0, 0], ["Ag", "4h", 0.2411, 0, 0.5], ["Ag", "8m", 0.25, 0.25, 0.1559], ["In", "2b", 0.5, 0, 0], ["Sb", "4l", 0, 0.5, 0.3146]], "relaxed_in": "r²SCAN", "starting_structure": "a calculated one from the Alexandria database"}, "values": {"sites": {"Sb": {"isomer_shift_mm_per_s": -0.02, "quadrupole_coupling_mm_per_s": -7.88, "Vzz_1e21_V_per_m2": 18.0, "asymmetry": 0.31, "Vzz_axis": "along c"}}}, "ground_state": {"method": "r²SCAN", "program": "dft", "energy_above_hull_meV_per_atom": 101, "magnetic_order": "none"}, "notes_on_the_results": {"notes": ["By Löwdin's projections, Sb's valence shell holds 1.82 s and 4.37 p electrons, of which the p orbital along the axis of Vzz holds 1.33 electrons, and the two across it 1.52 each on average. These counts move charge from anions to cations, so they compare only between sites with like neighbours, and to about 0.03 electron. In our tests an imbalance of under 0.2 electron followed the gradient poorly. In a few test crystals an s electron was worth about −19 mm/s of shift, and a p electron +1."]}, "run_times": {"this_property": ["r²SCAN single point with electric field gradients, 2 runs (12 atoms): 8 s (432 k-points) and 12 s (864 k-points) on 16 vCPUs (AMD EPYC).", "r²SCAN single point (12 atoms, 432 k-points): 15 s on 16 vCPUs (AMD EPYC).", "Together these used 9.3 vCPU-minutes."]}}